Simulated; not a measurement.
{"formula": "Ti3TaC4", "space_group": "Pm-3m", "property": "surface energy and work function", "of": {"face": "(1 0 0)", "terminations": ["TiTaC2, with Ti2C2 at 2.18 Å beneath it as cut", "Ti2C2, with TiTaC2 at 2.18 Å beneath it as cut"]}, "method": {"name": "r²SCAN on a slab", "program": "dft", "known_error": "In our r²SCAN tests, work functions were 0.2 eV too low on average and up to 0.7 (37 faces of 16 crystals), and five elements' mean surface energies within 21% of measurement; compounds' are untested."}, "notes": ["The surface stress is rough: in our test on one face of a metal, it went from 0.8 to 1.9 N/m with the mesh and the thickness.", "The cut breaks 21.0 Ti–Ta (3.09 Å), 21.0 Ti–Ti (3.09 Å), 15.7 Ti–C (2.18 Å) and 5.2 Ta–C (2.18 Å) bonds per nm², for the two new faces together.", "The slab's two sides differ, so its energy and stress are their means, and any pair of numbers is in the order of the terminations.", "The slab is bare and stoichiometric. A learned potential (PET-OMat) chose its cut and starting positions, from which r²SCAN relaxed it, with its middle held. A reconstruction may have been missed, and no other thickness was tried.", "The values leave out spin–orbit coupling."], "structure": {"cell": {"a": 4.366}, "sites": [["Ti", "3c", 0, 0.5, 0.5], ["Ta", "1a", 0, 0, 0], ["C", "1b", 0.5, 0.5, 0.5], ["C", "3d", 0.5, 0, 0]], "relaxed_in": "r²SCAN", "starting_structure": "a calculated one, made by putting other elements into a structure from the Materials Project or the Crystallography Open Database and relaxing it with the learned potential PET-OMat", "slab": {"atoms": 24, "thickness_A": 13.1, "surface_cell": {"a": 4.37, "b": 4.37, "gamma": 90.0}}}, "values": {"mean_surface_energy_J_per_m2": 1.75, "work_function_eV": [3.87, 4.12], "mean_tensile_surface_stress_averaged_over_directions_N_per_m": 3.6, "outer_atoms_move_out_from_slab_middle_A": [{"Ti": -0.11, "Ta": -0.11, "C": 0.03}, {"Ti": -0.09, "C": 0.01}]}, "ground_state": {"method": "r²SCAN", "program": "dft", "energy_above_hull_meV_per_atom": 0, "magnetic_order": "none"}, "run_times": {"this_property": ["The learned potential PET-OMat, first guess at the structure, which DFT may not use (8 atoms): 7 s on 4 vCPUs (Intel Xeon).", "The learned potential PET-OMat, screening and relaxations of candidate slabs, 3 runs (at most 112 atoms): from 31 s (1 face) to 57 s (7 faces) on 16 vCPUs (AMD EPYC), summing to 2.1 min.", "r²SCAN relaxation in a fixed cell (24 atoms, 81 k-points, cell with vacuum, 4 steps): 33 s on 4 vCPUs (Intel Xeon 6975P-C).", "r²SCAN relaxation in a fixed cell, 2 runs (cell with vacuum, 5 steps): 41 s (32 atoms, 54 k-points) and 64 s (48 atoms, 36 k-points) on 16 vCPUs (AMD EPYC).", "r²SCAN single point, 4 runs: from 10 s (8 atoms, 2,535 k-points) to 75 s (24 atoms, 169 k-points, cell with vacuum) on 4 vCPUs, summing to 2.7 min.", "r²SCAN single point, 2 runs (cell with vacuum): 51 s (32 atoms, 117 k-points) and 74 s (48 atoms, 78 k-points) on 16 vCPUs (AMD EPYC).", "Together these used 1.8 vCPU-hours.", "These runs were for 3 cuts of its faces together."]}}